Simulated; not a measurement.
{"formula": "Ca3Ir7B2", "space_group": "R-3m", "property": "relaxed structure and formation energy", "method": {"name": "r²SCAN", "program": "dft", "known_error": "On alloys and other crystals with few anions or none in our tests, it missed measured formation enthalpies by 0.05 eV per atom and volumes by 1.5% on average. Its competing phases and elements may have used any of our builds. Put on one zero, their energies agreed within 0.13 meV per atom in nine of ten, but about one magnetic run in fifty ended in another state."}, "notes": ["A learned potential took the relaxation's first steps, and DFT finished it. No distortion of lower symmetry was looked for, except any that an order of spins or orbitals brings, so the crystal may be unstable against one.", "The values with spin–orbit coupling rest on a further run, with no atom moved. All the others leave it out.", "The hull is built from a list of measured and predicted phases of these elements, in the same method. Most of those were relaxed by a learned potential and then loosely by DFT, which in a few left the potential's cell as it was.", "In our tests the cohesive energies of 22 transition metals missed by 0.4 eV per atom on average, and a compound carries its elements' errors in proportion.", "The states at the Fermi level are averaged over about 0.1 eV.", "A label such as Ca1 counts that element's sites, in the structure's order.", "The formation energy is relative to fcc Ca, fcc Ir and α-rhombohedral B.", "Our list of phases has no other structure of this formula, so none was compared."], "values": {"formation_energy_eV_per_atom": -0.532, "energy_above_hull_meV_per_atom": 71, "cohesive_energy_eV_per_atom": 6.24, "band_gap_eV": 0.0, "states_at_fermi_level_per_eV_per_atom": 0.55, "unenhanced_sommerfeld_coefficient_mJ_per_K2_per_mol_of_atoms": 1.3, "density_g_per_cm3": 13.14, "volume_Å3_per_atom": 15.66, "magnetic_order": "none", "formation_energy_with_spin_orbit_eV_per_atom": -0.531, "band_gap_with_spin_orbit_eV": 0.0, "states_at_fermi_level_with_spin_orbit_per_eV_per_atom": 0.61, "dimensions_of_bonding": 3, "is_polar": false, "nearest_neighbours_Å": {"Ir–B": 2.16, "Ir–Ir": 2.68, "Ca–Ir": 3.11}, "neighbours": {"Ca1": "12 Ir at 3.11 Å, 6 B at 3.12 Å and 2 Ca at 3.16 Å", "Ca2": "12 Ir (6 at 3.14, 3 at 3.15 and 3 at 3.17 Å) and 4 Ca (1 at 3.16 and 3 at 3.32 Å)", "Ir1": "6 Ir at 2.68 Å and 6 Ca at 3.17 Å [icosahedron]", "Ir2": "2 B at 2.16 and 2.24 Å (90° apart), 6 Ir (3 at 2.68, 2 at 2.71 and 1 at 3.10 Å) and 5 Ca (2 at 3.11, 2 at 3.14 and 1 at 3.15 Å)", "B": "6 Ir (3 at 2.16 and 3 at 2.24 Å) and 3 Ca at 3.12 Å"}, "lowest_mixture_of_other_formulas": [{"formula": "CaIr2", "space_group": "P6_3/mmc", "share_of_atoms": 0.5, "formation_energy_eV_per_atom": -0.545, "structure_is_by_analogy": true}, {"formula": "Ca3Ir8B6", "space_group": "Fmmm", "share_of_atoms": 0.472, "formation_energy_eV_per_atom": -0.702, "structure_is_by_analogy": true}, {"formula": "Ir", "share_of_atoms": 0.028}], "energy_above_that_mixture_meV_per_atom": 71}, "structure": {"cell": {"a": 5.396, "c": 22.361}, "sites": [["Ca", "3a", 0, 0, 0], ["Ca", "6c", 0, 0, 0.1413], ["Ir", "3b", 0, 0, 0.5], ["Ir", "18h", 0.1658, 0.8342, 0.264], ["B", "6c", 0, 0, 0.3362]], "relaxed_in": "r²SCAN", "before_relaxation": {"source": "a calculated one from the Alexandria database", "space_group": "R-3m", "cell": {"a": 5.43, "c": 22.609}, "sites": [["Ca", "3a", 0, 0, 0], ["Ca", "6c", 0, 0, 0.1415], ["Ir", "3b", 0, 0, 0.5], ["Ir", "18h", 0.166, 0.834, 0.264], ["B", "6c", 0, 0, 0.3358]]}}, "notes_on_the_results": {"notes": ["No lower state came from starting with parallel or opposed spins."]}, "run_times": {"relaxation_and_ground_state": ["The learned potential PET-MAD, first guess at the structure, which DFT may not use (12 atoms): 11 s on 4 vCPUs (AMD EPYC).", "r²SCAN single point, 7 runs (12 atoms): from 8 s (200 k-points, light settings) to 28 s (108 k-points, spin-polarised) on 4 vCPUs, summing to 1.7 min.", "r²SCAN single point, 3 runs (24 atoms, spin-polarised, light settings): from 14 s (98 k-points) to 23 s (100 k-points) on 16 vCPUs, summing to 57 s.", "r²SCAN relaxation (12 atoms, 196 k-points, 6 steps): 11 s on 16 vCPUs (AMD EPYC).", "r²SCAN single point with band energies (12 atoms, 256 k-points, bands at 150 k-points): 11 s on 16 vCPUs (AMD EPYC).", "r²SCAN single point with density of states (12 atoms, 108 k-points, 864-point k-mesh for the density of states): 9 s on 16 vCPUs (AMD EPYC).", "r²SCAN+SOC single point with density of states (12 atoms, 108 k-points, 864-point k-mesh for the density of states): 23 s on 16 vCPUs (AMD EPYC).", "Together these used 37 vCPU-minutes."]}}